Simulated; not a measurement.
{"formula": "KCaMoF6", "space_group": "P-31c", "property": "relaxed structure and formation energy", "method": {"name": "r²SCAN+U (U = 2.7 eV on Mo)", "program": "dft", "known_error": "On oxides and halides with a U in our tests, it missed measured formation enthalpies by 0.03 eV per atom and volumes by 1% on average. Its competing phases and elements may have used any of our builds. Put on one zero, their energies agreed within 0.13 meV per atom in nine of ten, but about one magnetic run in fifty ended in another state."}, "notes": ["A learned potential took the relaxation's first steps, and DFT finished it. No distortion of lower symmetry was looked for, except any that an order of spins or orbitals brings, so the crystal may be unstable against one.", "The hull is built from a list of measured and predicted phases of these elements, in the same method. Most of those were relaxed by a learned potential and then loosely by DFT, which in a few left the potential's cell as it was.", "The energies of the metals with a U, and of O₂, F₂ and Cl₂, each have a shift that is fitted to measured formation enthalpies.", "In our tests on fluorides of Cr and Co, the method favoured the metal's higher valence by about 0.2 eV per metal atom, which bears on the energy above the hull.", "The formation energy is relative to bcc K, fcc Ca, Mo's fitted energy and F₂'s fitted energy.", "Our list of phases has no other structure of this formula, so none was compared.", "The gap in r²SCAN+U may be too narrow, but a U on Mo or W can also open a gap in a crystal that is really a metal.", "r²SCAN+U can choose the wrong magnetic order, or give one to a crystal that really has none."], "caution": "Some of these results are doubtful; see the notes after them.", "values": {"formation_energy_eV_per_atom": -3.324, "energy_above_hull_meV_per_atom": 43, "band_gap_eV": 4.51, "gap_is_direct": true, "least_direct_gap_eV": 4.51, "density_g_per_cm3": 3.03, "volume_Å3_per_atom": 17.62, "magnetic_order": "ferromagnetic", "kind_of_order_is_decided_in_this_method": false, "net_moment_μB_per_formula_unit": 3.0, "dimensions_of_bonding": 3, "is_polar": false, "nearest_neighbours_Å": {"Mo–F": 2.07, "Ca–F": 2.27, "K–F": 2.65}, "neighbours": {"K": "6 F at 2.65 Å [KF₆ octahedron]", "Ca": "6 F at 2.27 Å [CaF₆ octahedron, angles 73 to 99°]", "Mo": "6 F at 2.07 Å [MoF₆ octahedron, angles 81 to 95°]", "F": "1 Mo at 2.07 Å, 1 Ca at 2.27 Å and 1 K at 2.65 Å"}, "shortest_distances_of_other_pairs_Å": {"Ca–Mo": 3.39}, "lowest_mixture_of_other_formulas": [{"formula": "KMoF4", "space_group": "Cmcm", "share_of_atoms": 0.667, "formation_energy_eV_per_atom": -2.921, "structure_is_from": "our own calculations"}, {"formula": "CaF2", "space_group": "Fm-3m", "share_of_atoms": 0.333, "formation_energy_eV_per_atom": -4.259, "structure_is_from": "the Materials Project"}], "energy_above_that_mixture_meV_per_atom": 43}, "structure": {"cell": {"a": 5.871, "c": 10.627}, "sites": [["K", "2b", 0, 0, 0], ["Ca", "2c", "1/3", "2/3", 0.25], ["Mo", "2d", "2/3", "1/3", 0.25], ["F", "12i", 0.0243, 0.377, 0.6471]], "relaxed_in": "r²SCAN+U (U = 2.7 eV on Mo)", "before_relaxation": {"source": "a calculated one from the Alexandria database", "space_group": "P-31c", "cell": {"a": 5.967, "c": 10.756}, "sites": [["K", "2b", 0, 0, 0], ["Ca", "2c", "1/3", "2/3", 0.25], ["Mo", "2d", "2/3", "1/3", 0.25], ["F", "12i", 0.0224, 0.3773, 0.6466]]}}, "notes_on_the_results": {"notes": ["The lowest orders that were compared lie within 1 meV per magnetic atom of each other, so in this method the crystal would order only below about 10 K, if at all, unless other pairs of spins couple more strongly.", "Through its 6 F, Ca shares edges with 3 Mo. Through its 6 F, Mo shares edges with 3 Ca. That count leaves out K.", "The magnetic order is undecided, since the lowest states are too close to rank with confidence.", "The gap depends on the order: in r²SCAN+U and on the same k-points, another state, with opposed spins and no net moment, has a gap that is 0.12 eV wider.", "Occupations of the d shells' natural orbitals, out of 1 for each spin, with U = 2.7 eV on Mo: Mo, majority 0.99 × 2, 0.98, 0.23 × 2 and minority 0.20 × 2, 0.09 × 2, 0.08.", "The band gap is direct, at Γ. Both edges of the gap belong to the majority spin."]}, "run_times": {"relaxation_and_ground_state": ["The learned potential PET-MAD, first guess at the structure, which DFT may not use (18 atoms): 12 s on 4 vCPUs (AMD EPYC).", "r²SCAN+U single point, 4 runs (18 atoms, spin-polarised): from 22 s to 32 s (both of those: 48 k-points, light settings) on 4 vCPUs (Intel Xeon), summing to 1.7 min.", "r²SCAN+U single point, 6 runs (spin-polarised): from 12 s (18 atoms, 150 k-points) to 39 s (36 atoms, 32 k-points, light settings) on 16 vCPUs (Intel Xeon), summing to 1.8 min.", "r²SCAN+U relaxation (18 atoms, 48 k-points, spin-polarised, 6 steps): 7 s on 16 vCPUs (AMD EPYC).", "r²SCAN+U single point (18 atoms, 48 k-points, light settings): 21 s on 4 vCPUs (Intel Xeon).", "r²SCAN+U single point with band energies, 2 runs (18 atoms, 150 k-points, spin-polarised): 17 s (bands at 3 k-points) and 27 s (bands at 39 k-points) on 16 vCPUs (Intel Xeon).", "Together these used 52 vCPU-minutes."]}}